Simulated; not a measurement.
{"formula": "KMnBi", "space_group": "P4/nmm", "property": "relaxed structure and formation energy", "method": {"name": "r²SCAN+rVV10", "program": "dft"}, "notes": ["A learned potential took the relaxation's first steps, and DFT finished it. No distortion of lower symmetry was looked for, except any that an order of spins or orbitals brings, so the crystal may be unstable against one.", "The values with spin–orbit coupling rest on a further run, with no atom moved and the spins started along c. All the others leave it out. In our tests on four compounds of Pb, formation energies lay 0.12 eV per atom below measured enthalpies on average without the coupling, and 0.03 below with it.", "The hull is built from a list of measured and predicted phases of these elements, in the same method. Most of those were relaxed by a learned potential and then loosely by DFT, which in a few left the potential's cell as it was.", "In our tests the cohesive energies of 22 transition metals missed by 0.4 eV per atom on average, and a compound carries its elements' errors in proportion.", "Without spin–orbit coupling, which lowers free atoms of Tl, Pb, Bi and Po, the cohesive energy is too high.", "Our list of phases has no other structure of this formula, so none was compared.", "Its two gaps alone don't show whether spin–orbit coupling has inverted the bands.", "Without spin–orbit coupling, the gap in r²SCAN+rVV10 of a compound of Pb, Bi or Po can be far wider than the real one, as it is in PbTe and Bi₂Te₃.", "With spin–orbit coupling a gap in r²SCAN+rVV10 is usually too narrow, unless the bands are inverted, so it needn't be nearer the real one than the gap without.", "r²SCAN+rVV10 can choose the wrong magnetic order, or give one to a crystal that really has none."], "structure": {"origin_choice": 2, "cell": {"a": 4.718, "c": 8.254}, "sites": [["K", "2c", 0.25, 0.25, 0.346], ["Mn", "2a", 0.75, 0.25, 0], ["Bi", "2c", 0.25, 0.25, 0.8011]], "relaxed_in": "r²SCAN+rVV10", "before_relaxation": {"source": "a calculated one from the Materials Project", "space_group": "P4/nmm", "origin_choice": 2, "cell": {"a": 4.788, "c": 8.465}, "sites": [["K", "2c", 0.25, 0.25, 0.3453], ["Mn", "2a", 0.75, 0.25, 0], ["Bi", "2c", 0.25, 0.25, 0.8054]]}}, "values": {"formation_energy_eV_per_atom": -0.395, "energy_above_hull_meV_per_atom": 0, "cohesive_energy_eV_per_atom": 2.71, "band_gap_eV": 0.93, "gap_is_direct": true, "least_direct_gap_eV": 0.93, "density_g_per_cm3": 5.48, "volume_Å3_per_atom": 30.63, "magnetic_order": "antiferromagnetic", "kind_of_order_is_decided_in_this_method": true, "net_moment_μB_per_formula_unit": 0.0, "formation_energy_with_spin_orbit_eV_per_atom": -0.372, "band_gap_with_spin_orbit_eV": 0.64, "dimensions_of_bonding": 3, "is_polar": false, "nearest_neighbours_Å": {"Mn–Bi": 2.87, "K–Bi": 3.55}, "neighbours": {"K": "5 Bi (4 at 3.55 and 1 at 3.76 Å), 4 Mn at 3.70 Å and 4 K at 4.19 Å [1 more Bi at 4.50 Å]", "Mn": "4 Bi at 2.87 Å, 4 Mn at 3.34 Å and 4 K at 3.70 Å", "Bi": "4 Mn at 2.87 Å and 5 K (4 at 3.55 and 1 at 3.76 Å) [1 more K at 4.50 Å]"}, "lowest_mixture_of_other_formulas": [{"formula": "KBi", "space_group": "P2_1/c", "share_of_atoms": 0.667, "formation_energy_eV_per_atom": -0.477, "structure_is_from": "the Materials Project"}, {"formula": "Mn", "share_of_atoms": 0.333}], "energy_above_that_mixture_meV_per_atom": -77}, "measured": ["The measured magnetic order is antiferromagnetic, with a magnetic cell equal to the crystal's, by neutron diffraction (Schucht et al., Zeitschrift für anorganische und allgemeine Chemie, 1999).", "The measured ordered moment of its Mn atoms is 4.5 ± 0.1 μB, at 8.5 K, by neutron diffraction, on a powder (Schucht et al., Zeitschrift für anorganische und allgemeine Chemie, 1999).", "The measured direction of the moments is along c, at 8.5 K, by neutron diffraction, on a powder (Schucht et al., Zeitschrift für anorganische und allgemeine Chemie, 1999).", "A real order can be non-collinear, or repeat over a longer distance than any of the few arrangements that are calculated.", "An ordered moment that is measured by neutrons includes the orbital part, and in an antiferromagnet is lowered by zero-point fluctuations of the spins, while a calculated one is the spin within a sphere."], "notes_on_the_results": {"notes": ["The formation energy is relative to bcc K, antiferromagnetic δ-Mn (lower in r²SCAN+rVV10 than its usual form) and rhombohedral Bi.", "The band gap is direct, at Γ. The valence bands are as high at Z, to within 0.01 eV."], "on_the_method": {"known_error": "On compounds with a large volume per atom in our tests, it missed measured formation enthalpies by 0.06 eV per atom and volumes by 1.7% on average. Its competing phases and elements may have used any of our builds. Put on one zero, their energies agreed within 0.13 meV per atom in nine of ten, but about one magnetic run in fifty ended in another state."}}, "run_times": {"relaxation_and_ground_state": ["r²SCAN+rVV10 single point, 5 runs (6 atoms, spin-polarised): from 8 s (75 k-points) to 23 s (486 k-points) on 4 vCPUs (AMD EPYC), summing to 78 s.", "r²SCAN+rVV10 single point, 6 runs (12 atoms, 128 k-points, spin-polarised, light settings): 6 to 11 s each on 16 vCPUs (AMD EPYC), summing to 53 s.", "r²SCAN+rVV10 relaxation (6 atoms, 192 k-points, spin-polarised, 5 steps): 13 s on 16 vCPUs (AMD EPYC).", "r²SCAN+rVV10 relaxation (6 atoms, 100 k-points, spin-polarised, 5 steps): 17 s on 4 vCPUs (AMD EPYC).", "r²SCAN+rVV10 single point with band energies (6 atoms, 192 k-points, bands at 89 k-points, spin-polarised): 13 s on 16 vCPUs (AMD EPYC).", "r²SCAN+rVV10 single point with band energies, 3 runs (6 atoms, spin-polarised): from 12 s (64 k-points, bands at 11 k-points) to 17 s (192 k-points, bands at 12 k-points) on 4 vCPUs (AMD EPYC), summing to 45 s.", "r²SCAN+rVV10+SOC single point with band energies (6 atoms, 64 k-points, bands at 11 k-points): 21 s on 4 vCPUs (AMD EPYC).", "r²SCAN+rVV10+SOC single point with band energies (6 atoms, 64 k-points, with a search for the band edges over many further k-points): 11 s on 16 vCPUs (AMD EPYC).", "Together these used 35 vCPU-minutes."]}}